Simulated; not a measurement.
{"formula": "Zr2Ni3AuAl2", "space_group": "P3m1", "property": "plasma frequency and Fermi velocity", "method": {"name": "r²SCAN", "program": "The DFT code and BoltzTraP2 26.3.1", "known_error": "In our tests on 28 metals, its plasma frequencies missed the measured ones by 13% in the median and were mostly too high, most of all in the magnets Fe and FeSn, at 1.7 and 2.6 times the measured."}, "notes": ["BoltzTraP2 interpolated the bands from 198 irreducible k-points. The sums over the Fermi surface are at 300 K, without spin–orbit coupling. The plasma frequency is Drude's, unscreened. All electrons are taken to have one mean free path λ, which isn't calculated. Correlations that make electrons heavier are left out."], "structure": {"cell": {"a": 4.16, "c": 8.247}, "sites": [["Zr", "1a", 0, 0, 0], ["Zr", "1b", "1/3", "2/3", 0.4712], ["Ni", "1a", 0, 0, 0.3144], ["Ni", "1a", 0, 0, 0.643], ["Ni", "1b", "1/3", "2/3", 0.1537], ["Au", "1b", "1/3", "2/3", 0.8202], ["Al", "1c", "2/3", "1/3", 0.2389], ["Al", "1c", "2/3", "1/3", 0.7002]], "relaxed_in": "r²SCAN", "starting_structure": "a calculated one from the Open Quantum Materials Database"}, "values": {"plasma_frequency_eV": 3.33, "rms_fermi_velocity_1e5_m_per_s": 4.86, "resistivity_times_mean_free_path_1e-16_ohm_m2": 22.3, "lowest_plasma_frequency_eV": 1.65, "highest_plasma_frequency_eV": 3.91, "resistivity_times_mean_free_path_along_best_axis_1e-16_ohm_m2": 16.4, "resistivity_times_mean_free_path_along_worst_axis_1e-16_ohm_m2": 78.7}, "ground_state": {"method": "r²SCAN", "program": "dft", "energy_above_hull_meV_per_atom": 6, "magnetic_order": "none"}, "notes_on_the_results": {"notes": ["The plasma frequency is 3.91 eV in the ab plane and 1.65 along c, with a root mean square of 3.33. On their own k-mesh, these sums have 0.28 states per eV and atom at the Fermi level.", "The resistivity times λ is 16.4 × 10⁻¹⁶ Ω m² in the ab plane and 78.7 along c, with a harmonic mean of 22.3."]}, "run_times": {"this_property": ["r²SCAN single point with band energies (8 atoms, 450 k-points, bands at 84 k-points): 20 s on 4 vCPUs (AMD EPYC).", "r²SCAN single point with band energies, 2 runs (8 atoms, 450 k-points): 12 s (bands at 198 k-points) and 17 s (bands at 320 k-points) on 16 vCPUs (AMD EPYC).", "BoltzTraP2, band interpolation and Boltzmann transport, 2 runs (8 atoms, 6 bands): 6 s (84 irreducible k-points) and 7 s (198 irreducible k-points) on 4 vCPUs (AMD EPYC).", "Together these used 9.9 vCPU-minutes."]}}